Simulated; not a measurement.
{"step": "N(CH3)3* → CH3N(CH2)CH3* + H*", "face": "Ni₂Al₃(10-11)", "about": "Part of a network of reactions for the thermal atomic layer deposition of Ni2Al3 on itself. The slab was cut from the crystal at rev-vdW-DF2's lattice (a = 4.023, c = 4.895 Å), and is 8.5 Å thick, with its lowest 56% of atoms held and Al outermost. In rev-vdW-DF2 it had the lowest surface energy of 27 endings of 9 low-index faces that aren't polar, each in its smallest cell, at chemical potentials midway between those of the film's equilibria with its two neighbouring solids. In rev-vdW-DF2's tests of this slab with Cl, CO and an adatom, a finer k-mesh than the energies' moved an energy of adsorption by up to 0.01 eV (0.9%), a wider cell (where the site was the same) by 0.01 eV (0.9%), and more held layers by 0.04 eV (2.9%), where the percentages are of those energies' mean size.", "method": "Plane-wave PAW DFT in our DFT code. rev-vdW-DF2 made the structures and vibrations, from starts that learned potentials proposed, and r²SCAN+rVV10, optB88-vdW and RPBE are single points on those structures. optB88-vdW is close kin to rev-vdW-DF2, so their agreement shows little, and RPBE has no dispersion, so it binds large fragments too weakly. A star marks what is adsorbed. Each fragment is alone in its cell on a clean face, where a film that grows is crowded and rough. Energies are electronic, with no zero-point energy unless they say so. The slab is Al60Ni30, with its lowest 50 atoms held, in a cell of 1.21 nm² by 25 Å, with a dipole correction. Its k-mesh is 2×2 shifted for structures and 3×3 for energies, which are extrapolated from a Gaussian smearing of 0.2 eV. Each energy had a search for lower electronic states. rev-vdW-DF2's also tested for a magnet, and the other methods have spin only where it found one. Wavenumbers are with the slab held still, so by the reduced mass the stretch of a bond to one of its atoms is too low, by up to about half where that atom is much the lighter. Reactants and products are each at their lowest found, and apart, from runs that aren't among those timed here. Free molecules and solids were relaxed in rev-vdW-DF2 too, in cells and meshes of their own, and each method has one cutoff for them and the slab. Atoms count as bonded within 1.22 times the sum of their covalent radii plus 0.1 Å, and hollows of different stacking aren't told apart.", "search": "The learned potential PET-MAD began 18 scans and 40 guesses with the bonds half made, and refined the lowest, which it also tried at 24 other places. Another learned potential climbed from 32 copies of the lowest tops. DFT tried 3 of the lowest paths, and a lower one may exist. Moves between sites and conformers are taken to be faster than the step. One calculator jumped between all these structures, which is the likely cause of any warning on its trajectory's energy.", "known_errors": ["Against 15 barriers of small molecules on Ru, Rh, Ir and NiAl, derived from measurements (three are those of functionals that match molecular beams, one of them RPBE), the mean absolute error was 0.41 eV (46% of the mean size) in rev-vdW-DF2, 0.50 (55%) in r²SCAN+rVV10, 0.35 (39%) in optB88-vdW and 0.16 (18%) in RPBE. On average rev-vdW-DF2 put the 7 from the gas 0.56 eV (77%) too low, the 5 splittings on the surface 0.29 eV (31%) too low and the 3 recombinations 0.28 eV (22%) too high. In rev-vdW-DF2, 29 differences between them of over 0.2 eV (0.87 on average) were 58% off, and 86% had the right sign. So rev-vdW-DF2 missed our pass mark (0.2 eV and 25%, with differences under 50% off and 85% right in sign). RPBE met it. Trends between faces are barely tested. No measured case had a halogen, a precursor or a large ligand, or was on Mo or a silicide.", "A random 162 steps were searched again on PET-MAD alone, about three times as hard and from another seed. In rev-vdW-DF2 its top was over 0.1 eV lower (about 14% of a typical barrier) in 24, and that much higher in 11. Only 10 of the lower ones were converged saddles that lead to the products, and those were at most 0.5 eV lower.", "As a test of the program alone, VASP made r²SCAN+rVV10 single points on the same structures for 1099 steps of smaller fragments without spin. Its barriers differed from our DFT code's by a mean 0.004 eV (0.6% of their mean size), and by at most 0.03."], "outcome": "The top is a saddle that was converged on DFT's forces, with a negative curvature along its mode. DFT relaxations from its two sides gave the structures before and after it. Those could stop at 0.05 eV/Å, so either may be a shelf and no true minimum.", "top_above_the_reactants_eV": {"rev-vdW-DF2": 1.21, "r²SCAN+rVV10": 1.29, "optB88-vdW": 1.25, "RPBE": 1.34, "range": "0.13 eV, 10% of their mean size (0.08 eV without RPBE)"}, "top_above_the_free_molecule_eV": {"rev-vdW-DF2": 0.11, "r²SCAN+rVV10": 0.09, "optB88-vdW": 0.1, "RPBE": 1.05, "range": "0.96 eV, 284% of their mean size (0.02 eV without RPBE)", "signs": "agree"}, "reaction_energy_eV": {"rev-vdW-DF2": -0.57, "r²SCAN+rVV10": -0.63, "optB88-vdW": -0.64, "RPBE": -0.49, "range": "0.15 eV, 26% of their mean size (0.07 eV without RPBE)", "signs": "agree"}, "rates": {"about": "By transition-state theory, at kT/h over the highest in free energy of the top and the two sides, with no tunnelling, diffusion or count of equivalent paths. Where two fragments meet, a constant is per site, and is to be multiplied by both coverages. The adsorbate's atoms vibrate harmonically on a rigid slab, with imaginary modes and those under 50 cm⁻¹ raised to that, which understates the entropy of what is loosely bound.", "°C": [200, 300, 400], "forward": {"rev-vdW-DF2_zero_point_change_to_the_top_eV": -0.21, "rev-vdW-DF2_prefactor_over_the_top_at_300_°C_per_s": "1.7e+12", "log10_rate_constant_per_s": {"rev-vdW-DF2": [1.5, 3.4, 4.8], "r²SCAN+rVV10": [0.7, 2.7, 4.2], "optB88-vdW": [1.1, 3.1, 4.5], "RPBE": [0.1, 2.3, 3.8], "range": [1.4, 1.1, 1.0], "range_without_RPBE": [0.8, 0.7, 0.6]}}, "backward": {"rev-vdW-DF2_zero_point_change_to_the_top_eV": -0.05, "rev-vdW-DF2_prefactor_over_the_top_at_300_°C_per_s": "6.1e+12", "log10_rate_constant_per_s": {"rev-vdW-DF2": [-5.7, -2.5, -0.2], "r²SCAN+rVV10": [-7.2, -3.7, -1.2], "optB88-vdW": [-6.9, -3.4, -1.0], "RPBE": [-6.2, -2.8, -0.5], "range": [1.5, 1.2, 1.0], "range_without_RPBE": [1.5, 1.2, 1.0]}}, "from_the_gas": {"about": "Of an ideal gas that is trapped at every collision, and then either leaves or takes this step, on 15 sites a nm².", "collisions_per_site_and_s_at_10_Pa": [11000.0, 9500.0, 8800.0], "log10_chance_per_collision": {"rev-vdW-DF2": [-4.6, -4.5, -4.4], "r²SCAN+rVV10": [-4.4, -4.4, -4.3], "optB88-vdW": [-4.5, -4.4, -4.3], "RPBE": [-14.6, -12.7, -11.4], "range": [10.2, 8.3, 7.1], "range_without_RPBE": [0.2, 0.1, 0.1]}}}, "in_rev-vdW-DF2": {"apart": {"N(CH3)3*": "N to 1 Al", "CH3N(CH2)CH3*": "C to 1 Al; N to 1 Al", "H*": "H to 1 Al"}, "along_the_path": {"before": {"eV_against_the_top_on_the_structures_mesh": -1.25, "parting_C6–H9_Å": 1.1, "bonded": "N to 1 Al"}, "top": {"eV_against_the_top_on_the_structures_mesh": 0.0, "parting_C6–H9_Å": 1.51, "bonded": "N to 1 Al; C to 1 Al; H to 1 Al"}, "after": {"eV_against_the_top_on_the_structures_mesh": -1.71, "parting_C6–H9_Å": 3.07, "bonded": "N to 1 Al; C to 1 Al; H to 1 Al"}}, "at_the_top": {"bonds_to_the_slab_Å": {"N5–Al(s)": [2.17], "C6–Al(s)": [2.3], "H9–Al(s)": [1.99]}, "own_bonds_Å": {"C1–N5": 1.49, "N5–C6": 1.49, "N5–C10": 1.49}, "bader_charge_e": -0.82, "bader_charges_e": {"C1": 0.28, "N5": -1.1, "C6": -0.11, "C10": 0.27}, "work_function_eV": {"clean": 3.87, "with_it": 3.2}, "largest_move_of_a_slab_atom_Å": 0.29, "wavenumbers_cm-1": "1389i 84 106 151 192 213 263 281 341 421 443 512 581 776 874 943 972 1024 1063 1075 1158 1201 1212 1234 1377 1395 1412 1417 1430 1434 1449 2823 2904 2910 2950 2985 2985 3004 3025", "structure_Å": "C1 0.00 0.00 2.90; H2 -0.23 1.08 2.86; H3 -0.80 -0.57 2.41; H4 0.07 -0.32 3.96; N5 1.29 -0.25 2.21; C6 1.61 -1.71 2.23; H7 2.11 -1.99 3.17; H8 0.66 -2.28 2.20; H9 2.94 -1.80 1.51; C10 2.35 0.50 2.93; H11 2.17 1.57 2.82; H12 2.34 0.21 4.00; H13 3.33 0.24 2.51; Al(s) 1.13 0.37 0.13; Al(s) 1.70 -2.54 0.08; Al(s) 4.45 -1.72 0.21"}}, "notes": ["No barrier was sought between the gas and its adsorbed state."], "run_times": ["a search for a fragment's poses with the learned potential PET-MAD (103 atoms): 915 s on 16 vCPUs (Intel Xeon).", "a search for a step's saddles with the learned potential PET-MAD (103 atoms): 892 s on 16 vCPUs (Intel Xeon).", "rev-vdW-DF2 search for a saddle and its ends in our DFT code, with the learned potential PET-MAD choosing the steps, 2 runs (103 atoms): 415 to 1,735 s each on 16 vCPUs (AMD EPYC, Intel Xeon).", "rev-vdW-DF2 relaxation of a slab in our DFT code (90 atoms): 31 s on 16 vCPUs (AMD EPYC).", "rev-vdW-DF2 single point on a slab in our DFT code, with a search for lower electronic states, 3 runs (90 to 103 atoms): 43 to 650 s each on 16 vCPUs (Intel Xeon).", "r²SCAN+rVV10 single point on a slab in our DFT code, with a search for lower electronic states, 2 runs (90 to 103 atoms): 135 to 299 s each on 16 vCPUs (AMD EPYC, Intel Xeon).", "optB88-vdW single point on a slab in our DFT code, with a search for lower electronic states, 2 runs (90 to 103 atoms): 32 to 78 s each on 16 vCPUs (AMD EPYC, Intel Xeon).", "RPBE single point on a slab in our DFT code, with a search for lower electronic states, 2 runs (90 to 103 atoms): 42 to 89 s each on 16 vCPUs (AMD EPYC, Intel Xeon).", "searches for saddles and their ends with a learned potential, and not DFT (103 atoms): 7 s on one shared H100.", "rev-vdW-DF2 force constants of an adsorbate by finite differences in our DFT code, 3 runs (103 atoms): 315 to 1,053 s each on 16 vCPUs (AMD EPYC, Intel Xeon)."]}